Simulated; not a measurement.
{"formula": "CaNiMoO(PO4)2", "space_group": "Pnma", "property": "electric field gradients and quadrupole couplings", "method": {"name": "r²SCAN+U (U = 2.4 eV on Ni and 2.7 eV on Mo)", "program": "our DFT code", "known_error": "In our tests on 74 crystals, none a known magnet or with a U, 83 quadrupole couplings lay typically 10% from the measured ones, but small ones can be far off, and in four salts with nearly degenerate d orbitals Fe's Mössbauer splittings were mostly 1.6 to 3 times too large."}, "notes": ["The gradients are for atoms at rest. Vzz is the tensor's principal value of largest size. A coupling is the size of eQVzz/h, for the isotope's tabulated quadrupole moment Q (Stone, IAEA, INDC(NDS)-0833, 2021). A site's number counts its element's sites in the structure's order.", "The gradient at Ni is less sure than the known error says. In our repeats of gradients over 0.3 × 10²¹ V/m² that passed our other checks, our DFT code's and VASP's sizes differed by over a quarter at 17 of 48 sites of Ni and 12 of 44 of Ir, against 4% of all others.", "The gradients are those of the magnetic state, whose order, uneven filling of the orbitals or slight distortion can give a site a gradient or an asymmetry that the structure's symmetry forbids. Where it makes a site's atoms differ, the largest is given. An NQR line leaves out the hyperfine field of that order, which would split it.", "The remaining notes are on the crystal's structure and ground state.", "The gap in r²SCAN+U may be too narrow, but a U on Mo or W can also open a gap in a crystal that is really a metal.", "r²SCAN+U can choose the wrong magnetic order, or give one to a crystal that really has none."], "caution": "Some of these results are doubtful; see the notes after them.", "values": {"sites": {"Ca": {"Vzz_1e21_V_per_m2": 2.08, "asymmetry": 0.84, "isotope": "43Ca", "quadrupole_coupling_size_MHz": 2.05, "highest_NQR_line_MHz": 0.407}, "Ni": {"Vzz_1e21_V_per_m2": -1.23, "asymmetry": 0.86, "isotope": "61Ni", "quadrupole_coupling_size_MHz": 4.82, "highest_NQR_line_MHz": 2.7}, "Mo": {"Vzz_1e21_V_per_m2": -9.37, "asymmetry": 0.87, "isotope": "95Mo", "quadrupole_coupling_size_MHz": 4.99, "highest_NQR_line_MHz": 1.35}, "P1": {"Vzz_1e21_V_per_m2": 2.32, "asymmetry": 0.78}, "P2": {"Vzz_1e21_V_per_m2": -1.18, "asymmetry": 0.34}, "O1": {"Vzz_1e21_V_per_m2": 10.4, "asymmetry": 0.27, "Vzz_axis": "towards a neighbouring P", "isotope": "17O", "quadrupole_coupling_size_MHz": 6.43, "highest_NQR_line_MHz": 1.9}, "O2": {"Vzz_1e21_V_per_m2": 3.43, "asymmetry": 0.16, "Vzz_axis": "at 36° to its shortest bond (to Mo)", "isotope": "17O", "quadrupole_coupling_size_MHz": 2.12, "highest_NQR_line_MHz": 0.633}, "O3": {"Vzz_1e21_V_per_m2": 8.01, "asymmetry": 0.99, "isotope": "17O", "quadrupole_coupling_size_MHz": 4.96, "highest_NQR_line_MHz": 1.31}, "O4": {"Vzz_1e21_V_per_m2": 7.62, "asymmetry": 0.91, "Vzz_axis": "towards a neighbouring P", "isotope": "17O", "quadrupole_coupling_size_MHz": 4.72, "highest_NQR_line_MHz": 1.27}, "O5": {"Vzz_1e21_V_per_m2": 7.95, "asymmetry": 0.96, "Vzz_axis": "towards a neighbouring P", "isotope": "17O", "quadrupole_coupling_size_MHz": 4.92, "highest_NQR_line_MHz": 1.31}, "O6": {"Vzz_1e21_V_per_m2": 8.66, "asymmetry": 0.37, "Vzz_axis": "towards a neighbouring P", "isotope": "17O", "quadrupole_coupling_size_MHz": 5.36, "highest_NQR_line_MHz": 1.57}, "O7": {"Vzz_1e21_V_per_m2": 8.97, "asymmetry": 0.57, "Vzz_axis": "towards a neighbouring P", "isotope": "17O", "quadrupole_coupling_size_MHz": 5.55, "highest_NQR_line_MHz": 1.58}}}, "structure": {"cell": {"a": 14.204, "b": 6.56, "c": 7.449}, "sites": [["Ca", "4c", 0.2129, 0.25, 0.1027], ["Ni", "4a", 0, 0, 0], ["Mo", "4c", 0.1187, 0.25, 0.6479], ["P", "4c", 0.3143, 0.25, 0.6222], ["P", "4c", 0.4314, 0.25, 0.1529], ["O", "4c", 0.0087, 0.25, 0.4894], ["O", "4c", 0.0636, 0.25, 0.8713], ["O", "4c", 0.2388, 0.25, 0.469], ["O", "4c", 0.2485, 0.25, 0.7906], ["O", "4c", 0.4782, 0.25, 0.3365], ["O", "8d", 0.1277, 0.5545, 0.1205], ["O", "8d", 0.1351, 0.5672, 0.6305]], "relaxed_in": "r²SCAN+U (U = 2.4 eV on Ni and 2.7 eV on Mo)", "starting_structure": "a calculated one from the Materials Project"}, "ground_state": {"method": "r²SCAN+U", "program": "our DFT code", "energy_above_hull_meV_per_atom": 9, "magnetic_order": "ferrimagnetic"}, "notes_on_the_results": {"notes": ["By Löwdin's projections, O1's p orbital along the axis of Vzz holds 1.54 electrons, and the two across it 1.78 each on average; O6's p orbital along the axis of Vzz holds 1.57 electrons, and the two across it 1.78 each on average; O7's p orbital along the axis of Vzz holds 1.55 electrons, and the two across it 1.78 each on average. These counts move charge from anions to cations, so they compare only between sites with like neighbours, and to about 0.03 electron. In our tests such counts followed large changes of a gradient, but not always those of about 10%.", "Where the asymmetry is near 1, Vzz's sign and axis say little.", "The remaining notes are on the crystal's structure and ground state.", "The electrons with a U may settle in several states, and this is the lowest that a search found in this cell."]}, "run_times": {"this_property": ["Our DFT code, r²SCAN+U single point with electric field gradients (56 atoms, 64 k-points, spin-polarised): 99 s on 16 vCPUs (AMD EPYC).", "Our DFT code, r²SCAN+U single point (56 atoms, 64 k-points, spin-polarised): 2.0 min on 16 vCPUs (AMD EPYC).", "Together these used 59 vCPU-minutes."]}}